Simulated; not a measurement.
{"formula": "MnP2S6", "space_group": "C2/c", "property": "effective masses", "method": {"name": "r²SCAN without spin–orbit coupling or phonons, as the bare bands' conductivity masses, averaged over each edge's carriers at 300 K", "program": "The DFT code and BoltzTraP2 26.3.1", "known_error": "We have no test on magnets, whose masses depend strongly on the functional."}, "notes": ["A carrier's mass is the harmonic mean over directions.", "The distance to the next band is the least at one k-point, among the states within 0.1 eV of the edge.", "The moments are held in their order, which a real crystal may have lost at 300 K. Another order, even of nearly the same energy, can halve or double a heavy mass.", "Coordinates of k are in the reciprocal axes of the conventional cell.", "The remaining notes are on the crystal's structure and ground state.", "r²SCAN can choose the wrong magnetic order, or give one to a crystal that really has none."], "caution": "The crystal's structure or ground state is in some doubt; see the notes after the results.", "structure": {"cell": {"a": 12.748, "b": 12.557, "c": 5.707, "beta": 116.45}, "sites": [["Mn", "4e", 0, 0.2166, 0.25], ["P", "8f", 0.2199, 0.4163, 0.6491], ["S", "8f", 0.1087, 0.0848, 0.1243], ["S", "8f", 0.1328, 0.2867, 0.6692], ["S", "8f", 0.1524, 0.4402, 0.2389]], "relaxed_in": "r²SCAN", "starting_structure": "a calculated one from the Alexandria database"}, "values": {"electron_mass_mₑ": 2.1, "electron_masses_by_direction_mₑ": {"at 3° from the normal to the bc plane": 1.3, "along b": 2.8, "at 3° from c": 3.6}, "electron_density_of_states_mass_mₑ": 3.5, "effective_density_of_conduction_states_at_300_K_per_cm3": 1.7e+20, "conduction_bottom_at": "near k = (0.24, 0.01, −0.47)", "distance_to_the_next_conduction_band_of_its_spin_eV": 0.01, "hole_mass_mₑ": 2.0, "hole_masses_by_direction_mₑ": {"at 9° from the normal to the bc plane": 1.6, "along b": 1.6, "at 9° from c": 3.9}, "hole_density_of_states_mass_mₑ": 2.2, "effective_density_of_valence_states_at_300_K_per_cm3": 8.5e+19, "valence_top_at": "zone-boundary point k = (0, 1, 0)", "distance_to_the_next_valence_band_of_its_spin_eV": 0.09}, "ground_state": {"method": "r²SCAN", "program": "dft", "energy_above_hull_meV_per_atom": 63, "magnetic_order": "antiferromagnetic"}, "notes_on_the_results": {"notes": ["The remaining notes are on the crystal's structure and ground state.", "Another structure of this formula, one from Alexandria in space group C2, lies 13 meV per atom below the crystal.", "Without a U, the gap in r²SCAN of a compound with moments on an open d shell can be several times too narrow."]}, "run_times": {"this_property": ["r²SCAN single point with band energies, 6 runs (18 atoms, 90 k-points, spin-polarised): from 22 s (bands at 1 k-point) to 2.1 min (bands at 320 k-points) on 16 vCPUs, summing to 6.8 min.", "BoltzTraP2, band interpolation and Boltzmann transport (18 atoms, 16 bands, 553 irreducible k-points): 7 s on 4 vCPUs (AMD EPYC).", "Together these used 1.8 vCPU-hours."]}}